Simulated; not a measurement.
{"material": "monolayer GeSe on Rh(100)", "family": "contacts to monolayer semiconductors", "design": {"channel": "GeSe", "contact": "Rh", "face": "(100)"}, "system": "monolayer GeSe on Rh(100)", "channel": "GeSe", "contact": "Rh", "contact_structure": "fcc", "contact_face": "(100)", "method": "One unstrained sheet on a slab of the contact, relaxed in r²SCAN+rVV10 by our DFT code, with 0.1 eV of Gaussian smearing, from a structure that the learned potential PET-MAD had chosen and relaxed. The Fermi level and the electrostatic potential are from r²SCAN+rVV10 single points in our DFT code. The work of separation is from r²SCAN+rVV10 single points on the whole and its two parts, in our DFT code. The free sheet's HSE06 band edges, from our DFT code, with corrections for spin–orbit coupling and the k-mesh from r²SCAN+rVV10 in VASP 6.6.1 (our patched build), are placed by the electrostatic potential at the sheet's innermost atoms. The values are the cells' weighted mean.", "check_against_measurements": {"summary": "Against published spectra of 18 monolayers on clean conductors (such as those of Bruix et al.), hole barriers were 0.20 eV off (root mean square, and 0.64 at worst), and the change from one channel to another 0.13 eV off, while three monolayer transistors' electron barriers (Xing et al. and Liu et al.) were 0.16 to 0.63 eV under the calculated ones. The change from one contact to another is much less sure: in those spectra it was 0.23 eV off, no better than predicting no change (0.20), and in devices, mostly of thicker flakes that were calculated as one sheet, it was 0.34 eV off against 0.42, a gain that rests on one laboratory's series, with only 5 of 14 large calculated changes measured at half their size or more. One more measured contact gave no result, as its relaxation didn't settle. A later comparison, with one spectrum each of MoSSe, WSSe, PtTe₂, phosphorene, arsenene and PbI₂ (such as that of Sakano et al.), was worse: their hole barriers were 0.38 eV off (0.73 for phosphorene), and a change of channel 0.41 eV, against 0.73 for predicting none. Beyond those, only the dichalcogenides of Mo and W, PtSe₂, InSe and GaSe were compared. The other properties, the metallic compounds and most of the other contacts weren't.", "properties": {"electron barrier": {"bar": "missed, with an error of 0.23 eV in a change of contact in spectra, against 0.20 for predicting no change, though it met the bar in devices and, over all the spectra, for a change of channel", "least_change_taken_as_resolved": "0.45 eV"}, "hole barrier": {"bar": "missed, with an error of 0.23 eV in a change of contact in spectra, against 0.20 for predicting no change, though it met the bar in devices and, over all the spectra, for a change of channel", "least_change_taken_as_resolved": "0.45 eV"}}, "failed": {"a barrier's change between two contacts, against spectra": "an error in a change of 0.23 eV, against a bar of 0.40 and 0.20 for predicting no change, though it beat that against devices"}}, "limits": "This is an ideal, clean and static contact to an undoped sheet, unlike a metal that is evaporated straight onto one. The free sheet's edges are moved rigidly, which leaves out the contact's screening of the gap and the mixing of their states. Barriers read from transistors can be far lower. Only pure Fe, Co and Ni have spin, and no charge density wave is looked for, though a contact's free top layer can relax into one. The sheet can shift one thin slab's work function by up to about 0.3 eV.", "caution": "Some of these results are doubtful; see the notes after them.", "definitions": "The electron barrier is the sheet's conduction edge less the Fermi level, and the hole barrier the Fermi level less its valence edge. The spacing is between the two facing planes of atoms. Each element of the sheet's lower face counts as a plane of its own, and the spacing is to the mean height of whichever lies lower. The work of separation parts the two without letting either relax.", "free_sheet": {"structure": "puckered", "lattice_A": [3.768, 4.628], "ionisation_energy_eV": 5.114, "electron_affinity_eV": 3.244}, "values": {"electron_barrier_eV": 0.628, "hole_barrier_eV": 1.242, "work_function_of_slab_underside_eV": 5.2, "vacuum_level_change_on_adding_sheet_eV": -1.151, "rigid_work_of_separation_J_per_m2": 3.413, "spacing_between_outer_planes_A": 1.728}, "cells": [{"contact_thickness": "5 planes", "contact_strains": [0.0048, -0.0036], "area_A2": 122.07, "weight": 0.5, "values": {"electron_barrier_eV": 0.631, "hole_barrier_eV": 1.239, "work_function_of_slab_underside_eV": 5.208, "vacuum_level_change_on_adding_sheet_eV": -1.154, "rigid_work_of_separation_J_per_m2": 3.407, "spacing_between_outer_planes_A": 1.727}, "largest_force_eV_per_A": 0.024, "structure_from_learned_potential": {"cell_A": [[3.768, 4.628, 0.0], [-15.073, 13.884, 0.0], [0.0, 0.0, 26.538]], "symbols": ["Ge", "Ge", "Se", "Se", "Ge", "Ge", "Se", "Se", "Ge", "Ge", "Se", "Se", "Ge", "Ge", "Se", "Se", "Ge", "Ge", "Se", "Se", "Ge", "Ge", "Se", "Se", "Ge", "Ge", "Se", "Se", "Rh", "Rh", "Rh", "Rh", "Rh", "Rh", "Rh", "Rh", "Rh", "Rh", "Rh", "Rh", "Rh", "Rh", "Rh", "Rh", "Rh", "Rh", "Rh", "Rh", "Rh", "Rh", "Rh", "Rh", "Rh", "Rh", "Rh", "Rh", "Rh", "Rh", "Rh", "Rh", "Rh", "Rh", "Rh", "Rh", "Rh", "Rh", "Rh", "Rh", "Rh", "Rh", "Rh", "Rh", "Rh", "Rh", "Rh", "Rh", "Rh", "Rh", "Rh", "Rh", "Rh", "Rh", "Rh", "Rh", "Rh", "Rh", "Rh", "Rh", "Rh", "Rh", "Rh", "Rh", "Rh", "Rh", "Rh", "Rh", "Rh", "Rh", "Rh", "Rh", "Rh", "Rh", "Rh", "Rh", "Rh", "Rh", "Rh", "Rh", "Rh", "Rh", "Rh", "Rh", "Rh"], "positions_A": [[-14.129, 21.887, 16.224], [-12.745, 24.702, 18.952], [-14.408, 22.777, 18.711], [-12.922, 24.948, 16.169], [-10.37, 18.329, 16.619], [-8.55, 20.179, 19.46], [-10.482, 18.591, 19.179], [-8.627, 21.17, 17.103], [-10.448, 22.825, 16.628], [-8.574, 24.967, 19.538], [-10.558, 23.422, 19.097], [-8.251, 25.531, 17.057], [-7.38, 13.022, 16.049], [-5.329, 14.923, 19.004], [-7.166, 13.171, 18.514], [-5.473, 15.573, 16.605], [-6.966, 18.763, 16.102], [-4.853, 19.838, 19.0], [-6.901, 18.454, 18.581], [-5.084, 20.998, 16.63], [-2.71, 9.217, 16.086], [-1.104, 10.601, 19.122], [-3.008, 9.025, 18.583], [-1.115, 11.621, 16.749], [-3.246, 12.904, 16.69], [-1.26, 15.164, 19.142], [-3.181, 13.468, 19.127], [-1.255, 15.733, 16.649], [-10.416, 10.165, 14.61], [-11.588, 12.54, 14.526], [-12.713, 15.102, 15.15], [-5.789, 6.282, 14.536], [-6.879, 8.73, 14.406], [-7.933, 11.132, 14.552], [-9.088, 13.603, 14.47], [-10.228, 16.044, 14.547], [0.006, -0.008, 14.425], [-1.052, 2.417, 14.501], [-2.216, 4.868, 14.49], [-3.4, 7.325, 14.711], [-4.503, 9.827, 14.612], [-5.548, 12.322, 14.561], [1.342, 3.539, 14.387], [0.323, 5.942, 14.889], [-0.904, 8.396, 14.674], [-7.315, 12.931, 12.625], [-8.423, 15.381, 12.625], [-13.3, 13.203, 12.625], [-2.66, 9.12, 12.625], [-7.537, 6.942, 12.625], [-8.645, 9.392, 12.625], [-9.753, 11.842, 12.625], [-10.862, 14.292, 12.625], [-11.97, 16.742, 12.625], [1.995, 5.308, 12.625], [-2.882, 3.131, 12.625], [-3.99, 5.581, 12.625], [-5.098, 8.031, 12.625], [-6.207, 10.481, 12.625], [0.665, 1.77, 12.625], [-0.443, 4.22, 12.625], [-1.552, 6.67, 12.625], [-7.98, 11.161, 10.729], [-9.088, 13.611, 10.729], [-10.197, 16.061, 10.729], [-3.325, 7.35, 10.729], [-4.433, 9.8, 10.729], [-5.542, 12.25, 10.729], [-10.418, 10.072, 10.729], [-11.527, 12.522, 10.729], [-12.635, 14.972, 10.729], [1.33, 3.539, 10.729], [0.222, 5.989, 10.729], [-0.887, 8.439, 10.729], [-5.763, 6.261, 10.729], [-6.872, 8.711, 10.729], [-11.305, 18.512, 10.729], [-1.108, 2.45, 10.729], [-2.217, 4.9, 10.729], [-8.645, 9.392, 8.817], [-9.753, 11.842, 8.817], [-10.862, 14.292, 8.817], [-3.99, 5.581, 8.817], [-5.098, 8.031, 8.817], [-6.207, 10.481, 8.817], [-7.315, 12.931, 8.817], [-8.423, 15.381, 8.817], [-13.3, 13.203, 8.817], [0.665, 1.77, 8.817], [-0.443, 4.22, 8.817], [-1.552, 6.67, 8.817], [-2.66, 9.12, 8.817], [-7.537, 6.942, 8.817], [-11.97, 16.742, 8.817], [1.995, 5.308, 8.817], [-2.882, 3.131, 8.817], [-5.542, 12.25, 7.0], [-10.418, 10.072, 7.0], [-11.527, 12.522, 7.0], [-0.887, 8.439, 7.0], [-5.763, 6.261, 7.0], [-6.872, 8.711, 7.0], [-7.98, 11.161, 7.0], [-9.088, 13.611, 7.0], [-10.197, 16.061, 7.0], [0.0, 0.0, 7.0], [-1.108, 2.45, 7.0], [-2.217, 4.9, 7.0], [-3.325, 7.35, 7.0], [-4.433, 9.8, 7.0], [-12.635, 14.972, 7.0], [1.33, 3.539, 7.0], [0.222, 5.989, 7.0]]}, "structure_after_dft": {"cell_A": [[3.768, 4.628, 0.0], [-15.073, 13.884, 0.0], [0.0, 0.0, 26.538]], "symbols": ["Ge", "Ge", "Se", "Se", "Ge", "Ge", "Se", "Se", "Ge", "Ge", "Se", "Se", "Ge", "Ge", "Se", "Se", "Ge", "Ge", "Se", "Se", "Ge", "Ge", "Se", "Se", "Ge", "Ge", "Se", "Se", "Rh", "Rh", "Rh", "Rh", "Rh", "Rh", "Rh", "Rh", "Rh", "Rh", "Rh", "Rh", "Rh", "Rh", "Rh", "Rh", "Rh", "Rh", "Rh", "Rh", "Rh", "Rh", "Rh", "Rh", "Rh", "Rh", "Rh", "Rh", "Rh", "Rh", "Rh", "Rh", "Rh", "Rh", "Rh", "Rh", "Rh", "Rh", "Rh", "Rh", "Rh", "Rh", "Rh", "Rh", "Rh", "Rh", "Rh", "Rh", "Rh", "Rh", "Rh", "Rh", "Rh", "Rh", "Rh", "Rh", "Rh", "Rh", "Rh", "Rh", "Rh", "Rh", "Rh", "Rh", "Rh", "Rh", "Rh", "Rh", "Rh", "Rh", "Rh", "Rh", "Rh", "Rh", "Rh", "Rh", "Rh", "Rh", "Rh", "Rh", "Rh", "Rh", "Rh", "Rh", "Rh"], "positions_A": [[-14.096, 21.842, 16.189], [-12.734, 24.701, 18.934], [-14.424, 22.778, 18.711], [-12.948, 24.951, 16.15], [-10.339, 18.234, 16.563], [-8.62, 20.142, 19.455], [-10.529, 18.576, 19.129], [-8.649, 21.138, 17.108], [-10.429, 22.781, 16.616], [-8.604, 24.978, 19.574], [-10.556, 23.42, 19.133], [-8.248, 25.55, 17.089], [-7.376, 13.01, 16.018], [-5.309, 14.883, 18.951], [-7.191, 13.178, 18.505], [-5.507, 15.612, 16.591], [-6.971, 18.759, 16.077], [-4.928, 19.816, 18.993], [-6.953, 18.424, 18.573], [-5.048, 20.957, 16.63], [-2.728, 9.171, 16.028], [-1.235, 10.488, 19.185], [-3.062, 8.89, 18.555], [-1.111, 11.539, 16.885], [-3.248, 12.658, 16.642], [-1.277, 15.037, 19.136], [-3.245, 13.391, 19.04], [-1.351, 15.665, 16.664], [-10.425, 10.14, 14.598], [-11.552, 12.538, 14.498], [-12.72, 15.072, 15.152], [-5.754, 6.305, 14.602], [-6.893, 8.74, 14.425], [-7.917, 11.134, 14.558], [-9.09, 13.614, 14.453], [-10.248, 16.049, 14.544], [-0.028, 0.007, 14.418], [-1.056, 2.42, 14.479], [-2.215, 4.866, 14.483], [-3.347, 7.34, 14.52], [-4.519, 9.801, 14.618], [-5.544, 12.319, 14.504], [1.338, 3.524, 14.365], [0.323, 5.921, 14.922], [-0.88, 8.389, 14.672], [-7.315, 12.931, 12.627], [-8.423, 15.381, 12.627], [-13.3, 13.203, 12.627], [-2.66, 9.12, 12.627], [-7.537, 6.942, 12.627], [-8.645, 9.392, 12.627], [-9.753, 11.842, 12.627], [-10.862, 14.292, 12.627], [-11.97, 16.742, 12.627], [1.995, 5.308, 12.627], [-2.882, 3.131, 12.627], [-3.99, 5.581, 12.627], [-5.098, 8.031, 12.627], [-6.207, 10.481, 12.627], [0.665, 1.77, 12.627], [-0.443, 4.22, 12.627], [-1.552, 6.67, 12.627], [-7.98, 11.161, 10.737], [-9.088, 13.611, 10.737], [-10.197, 16.061, 10.737], [-3.325, 7.35, 10.737], [-4.433, 9.8, 10.737], [-5.542, 12.25, 10.737], [-10.418, 10.072, 10.737], [-11.527, 12.522, 10.737], [-12.635, 14.972, 10.737], [1.33, 3.539, 10.737], [0.222, 5.989, 10.737], [-0.887, 8.439, 10.737], [-5.763, 6.261, 10.737], [-6.872, 8.711, 10.737], [-11.305, 18.512, 10.737], [-1.108, 2.45, 10.737], [-2.217, 4.9, 10.737], [-8.645, 9.392, 8.832], [-9.753, 11.842, 8.832], [-10.862, 14.292, 8.832], [-3.99, 5.581, 8.832], [-5.098, 8.031, 8.832], [-6.207, 10.481, 8.832], [-7.315, 12.931, 8.832], [-8.423, 15.381, 8.832], [-13.3, 13.203, 8.832], [0.665, 1.77, 8.832], [-0.443, 4.22, 8.832], [-1.552, 6.67, 8.832], [-2.66, 9.12, 8.832], [-7.537, 6.942, 8.832], [-11.97, 16.742, 8.832], [1.995, 5.308, 8.832], [-2.882, 3.131, 8.832], [-5.542, 12.25, 7.014], [-10.418, 10.072, 7.014], [-11.527, 12.522, 7.014], [-0.887, 8.439, 7.014], [-5.763, 6.261, 7.014], [-6.872, 8.711, 7.014], [-7.98, 11.161, 7.014], [-9.088, 13.611, 7.014], [-10.197, 16.061, 7.014], [0.0, 0.0, 7.014], [-1.108, 2.45, 7.014], [-2.217, 4.9, 7.014], [-3.325, 7.35, 7.014], [-4.433, 9.8, 7.014], [-12.635, 14.972, 7.014], [1.33, 3.539, 7.014], [0.222, 5.989, 7.014]]}}, {"contact_thickness": "6 planes", "contact_strains": [0.0048, -0.0036], "area_A2": 122.07, "weight": 0.5, "values": {"electron_barrier_eV": 0.625, "hole_barrier_eV": 1.245, "work_function_of_slab_underside_eV": 5.192, "vacuum_level_change_on_adding_sheet_eV": -1.149, "rigid_work_of_separation_J_per_m2": 3.419, "spacing_between_outer_planes_A": 1.728}, "largest_force_eV_per_A": 0.028, "structure_from_learned_potential": {"cell_A": [[3.768, 4.628, 0.0], [-15.073, 13.884, 0.0], [0.0, 0.0, 28.44]], "symbols": ["Ge", "Ge", "Se", "Se", "Ge", "Ge", "Se", "Se", "Ge", "Ge", "Se", "Se", "Ge", "Ge", "Se", "Se", "Ge", "Ge", "Se", "Se", "Ge", "Ge", "Se", "Se", "Ge", "Ge", "Se", "Se", "Rh", "Rh", "Rh", "Rh", "Rh", "Rh", "Rh", "Rh", "Rh", "Rh", "Rh", "Rh", "Rh", "Rh", "Rh", "Rh", "Rh", "Rh", "Rh", "Rh", "Rh", "Rh", "Rh", "Rh", "Rh", "Rh", "Rh", "Rh", "Rh", "Rh", "Rh", "Rh", "Rh", "Rh", "Rh", "Rh", "Rh", "Rh", "Rh", "Rh", "Rh", "Rh", "Rh", "Rh", "Rh", "Rh", "Rh", "Rh", "Rh", "Rh", "Rh", "Rh", "Rh", "Rh", "Rh", "Rh", "Rh", "Rh", "Rh", "Rh", "Rh", "Rh", "Rh", "Rh", "Rh", "Rh", "Rh", "Rh", "Rh", "Rh", "Rh", "Rh", "Rh", "Rh", "Rh", "Rh", "Rh", "Rh", "Rh", "Rh", "Rh", "Rh", "Rh", "Rh", "Rh", "Rh", "Rh", "Rh", "Rh", "Rh", "Rh", "Rh", "Rh", "Rh", "Rh", "Rh", "Rh", "Rh", "Rh", "Rh", "Rh", "Rh"], "positions_A": [[-18.904, 25.543, 17.949], [-16.86, 27.434, 20.907], [-18.694, 25.676, 20.412], [-17.006, 28.095, 18.511], [-14.237, 21.74, 17.992], [-12.638, 23.129, 21.036], [-14.536, 21.549, 20.489], [-12.638, 24.139, 18.657], [-14.763, 25.426, 18.593], [-12.791, 27.686, 21.044], [-14.708, 25.987, 21.029], [-12.774, 28.257, 18.549], [-10.67, 16.839, 18.531], [-8.804, 18.987, 21.44], [-10.782, 17.437, 21.001], [-8.476, 19.547, 18.958], [-10.588, 20.529, 18.134], [-9.196, 23.352, 20.86], [-10.861, 21.43, 20.63], [-9.376, 23.585, 18.075], [-7.187, 12.773, 18.007], [-5.067, 13.838, 20.901], [-7.123, 12.466, 20.484], [-5.306, 15.006, 18.534], [-6.822, 16.967, 18.527], [-5.001, 18.824, 21.362], [-6.936, 17.24, 21.083], [-5.079, 19.811, 19.005], [-10.45, 10.054, 16.449], [-11.519, 12.515, 16.33], [-12.579, 14.942, 16.404], [-5.769, 6.33, 16.462], [-6.869, 8.801, 16.512], [-8.042, 11.177, 16.43], [-9.166, 13.74, 17.054], [-10.184, 16.062, 16.291], [0.101, -0.045, 16.792], [-1.126, 2.407, 16.577], [-2.241, 4.921, 16.44], [-3.333, 7.369, 16.309], [-4.388, 9.77, 16.46], [-5.542, 12.241, 16.375], [1.329, 3.506, 16.396], [0.148, 5.964, 16.616], [-0.954, 8.464, 16.511], [-7.315, 12.931, 14.53], [-8.423, 15.381, 14.53], [-13.3, 13.203, 14.53], [-2.66, 9.12, 14.53], [-7.537, 6.942, 14.53], [-8.645, 9.392, 14.53], [-9.753, 11.842, 14.53], [-10.862, 14.292, 14.53], [-11.97, 16.742, 14.53], [1.995, 5.308, 14.53], [-2.882, 3.131, 14.53], [-3.99, 5.581, 14.53], [-5.098, 8.031, 14.53], [-6.207, 10.481, 14.53], [0.665, 1.77, 14.53], [-0.443, 4.22, 14.53], [-1.552, 6.67, 14.53], [-7.98, 11.161, 12.637], [-9.088, 13.611, 12.637], [-10.197, 16.061, 12.637], [-3.325, 7.35, 12.637], [-4.433, 9.8, 12.637], [-5.542, 12.25, 12.637], [-10.418, 10.072, 12.637], [-11.527, 12.522, 12.637], [-12.635, 14.972, 12.637], [1.33, 3.539, 12.637], [0.222, 5.989, 12.637], [-0.887, 8.439, 12.637], [-5.763, 6.261, 12.637], [-6.872, 8.711, 12.637], [-11.305, 18.512, 12.637], [-1.108, 2.45, 12.637], [-2.217, 4.9, 12.637], [-8.645, 9.392, 10.724], [-9.753, 11.842, 10.724], [-10.862, 14.292, 10.724], [-3.99, 5.581, 10.724], [-5.098, 8.031, 10.724], [-6.207, 10.481, 10.724], [-7.315, 12.931, 10.724], [-8.423, 15.381, 10.724], [-13.3, 13.203, 10.724], [0.665, 1.77, 10.724], [-0.443, 4.22, 10.724], [-1.552, 6.67, 10.724], [-2.66, 9.12, 10.724], [-7.537, 6.942, 10.724], [-11.97, 16.742, 10.724], [1.995, 5.308, 10.724], [-2.882, 3.131, 10.724], [-5.542, 12.25, 8.817], [-10.418, 10.072, 8.817], [-11.527, 12.522, 8.817], [-0.887, 8.439, 8.817], [-5.763, 6.261, 8.817], [-6.872, 8.711, 8.817], [-7.98, 11.161, 8.817], [-9.088, 13.611, 8.817], [-10.197, 16.061, 8.817], [0.0, 0.0, 8.817], [-1.108, 2.45, 8.817], [-2.217, 4.9, 8.817], [-3.325, 7.35, 8.817], [-4.433, 9.8, 8.817], [-12.635, 14.972, 8.817], [1.33, 3.539, 8.817], [0.222, 5.989, 8.817], [-6.207, 10.481, 7.0], [-7.315, 12.931, 7.0], [-8.423, 15.381, 7.0], [-1.552, 6.67, 7.0], [-2.66, 9.12, 7.0], [-3.768, 11.57, 7.0], [-8.645, 9.392, 7.0], [-9.753, 11.842, 7.0], [-10.862, 14.292, 7.0], [-11.97, 16.742, 7.0], [1.995, 5.308, 7.0], [-2.882, 3.131, 7.0], [-3.99, 5.581, 7.0], [-5.098, 8.031, 7.0], [-13.3, 13.203, 7.0], [0.665, 1.77, 7.0], [-0.443, 4.22, 7.0]]}, "structure_after_dft": {"cell_A": [[3.768, 4.628, 0.0], [-15.073, 13.884, 0.0], [0.0, 0.0, 28.44]], "symbols": ["Ge", "Ge", "Se", "Se", "Ge", "Ge", "Se", "Se", "Ge", "Ge", "Se", "Se", "Ge", "Ge", "Se", "Se", "Ge", "Ge", "Se", "Se", "Ge", "Ge", "Se", "Se", "Ge", "Ge", "Se", "Se", "Rh", "Rh", "Rh", "Rh", "Rh", "Rh", "Rh", "Rh", "Rh", "Rh", "Rh", "Rh", "Rh", "Rh", "Rh", "Rh", "Rh", "Rh", "Rh", "Rh", "Rh", "Rh", "Rh", "Rh", "Rh", "Rh", "Rh", "Rh", "Rh", "Rh", "Rh", "Rh", "Rh", "Rh", "Rh", "Rh", "Rh", "Rh", "Rh", "Rh", "Rh", "Rh", "Rh", "Rh", "Rh", "Rh", "Rh", "Rh", "Rh", "Rh", "Rh", "Rh", "Rh", "Rh", "Rh", "Rh", "Rh", "Rh", "Rh", "Rh", "Rh", "Rh", "Rh", "Rh", "Rh", "Rh", "Rh", "Rh", "Rh", "Rh", "Rh", "Rh", "Rh", "Rh", "Rh", "Rh", "Rh", "Rh", "Rh", "Rh", "Rh", "Rh", "Rh", "Rh", "Rh", "Rh", "Rh", "Rh", "Rh", "Rh", "Rh", "Rh", "Rh", "Rh", "Rh", "Rh", "Rh", "Rh", "Rh", "Rh", "Rh", "Rh"], "positions_A": [[-18.905, 25.533, 17.916], [-16.842, 27.405, 20.848], [-18.72, 25.696, 20.405], [-17.034, 28.136, 18.491], [-14.252, 21.688, 17.921], [-12.768, 23.001, 21.079], [-14.59, 21.4, 20.449], [-12.651, 24.061, 18.785], [-14.797, 25.165, 18.537], [-12.807, 27.54, 21.029], [-14.788, 25.902, 20.93], [-12.896, 28.17, 18.564], [-10.637, 16.796, 18.512], [-8.82, 18.982, 21.45], [-10.774, 17.426, 21.023], [-8.469, 19.571, 18.965], [-10.563, 20.492, 18.092], [-9.188, 23.332, 20.826], [-10.886, 21.404, 20.598], [-9.408, 23.586, 18.057], [-7.19, 12.77, 17.971], [-5.149, 13.822, 20.897], [-7.172, 12.427, 20.467], [-5.268, 14.967, 18.534], [-6.786, 16.87, 18.453], [-5.072, 18.768, 21.347], [-6.986, 17.207, 21.013], [-5.1, 19.768, 19.007], [-10.462, 10.065, 16.438], [-11.557, 12.527, 16.316], [-12.581, 14.944, 16.379], [-5.766, 6.326, 16.401], [-6.87, 8.77, 16.486], [-8.003, 11.169, 16.4], [-9.17, 13.712, 17.039], [-10.19, 16.05, 16.266], [0.098, -0.062, 16.828], [-1.1, 2.406, 16.553], [-2.206, 4.947, 16.499], [-3.342, 7.377, 16.327], [-4.375, 9.776, 16.449], [-5.543, 12.253, 16.347], [1.334, 3.506, 16.382], [0.203, 5.979, 16.408], [-0.97, 8.437, 16.512], [-7.315, 12.931, 14.518], [-8.423, 15.381, 14.518], [-13.3, 13.203, 14.518], [-2.66, 9.12, 14.518], [-7.537, 6.942, 14.518], [-8.645, 9.392, 14.518], [-9.753, 11.842, 14.518], [-10.862, 14.292, 14.518], [-11.97, 16.742, 14.518], [1.995, 5.308, 14.518], [-2.882, 3.131, 14.518], [-3.99, 5.581, 14.518], [-5.098, 8.031, 14.518], [-6.207, 10.481, 14.518], [0.665, 1.77, 14.518], [-0.443, 4.22, 14.518], [-1.552, 6.67, 14.518], [-7.98, 11.161, 12.647], [-9.088, 13.611, 12.647], [-10.197, 16.061, 12.647], [-3.325, 7.35, 12.647], [-4.433, 9.8, 12.647], [-5.542, 12.25, 12.647], [-10.418, 10.072, 12.647], [-11.527, 12.522, 12.647], [-12.635, 14.972, 12.647], [1.33, 3.539, 12.647], [0.222, 5.989, 12.647], [-0.887, 8.439, 12.647], [-5.763, 6.261, 12.647], [-6.872, 8.711, 12.647], [-11.305, 18.512, 12.647], [-1.108, 2.45, 12.647], [-2.217, 4.9, 12.647], [-8.645, 9.392, 10.738], [-9.753, 11.842, 10.738], [-10.862, 14.292, 10.738], [-3.99, 5.581, 10.738], [-5.098, 8.031, 10.738], [-6.207, 10.481, 10.738], [-7.315, 12.931, 10.738], [-8.423, 15.381, 10.738], [-13.3, 13.203, 10.738], [0.665, 1.77, 10.738], [-0.443, 4.22, 10.738], [-1.552, 6.67, 10.738], [-2.66, 9.12, 10.738], [-7.537, 6.942, 10.738], [-11.97, 16.742, 10.738], [1.995, 5.308, 10.738], [-2.882, 3.131, 10.738], [-5.542, 12.25, 8.837], [-10.418, 10.072, 8.837], [-11.527, 12.522, 8.837], [-0.887, 8.439, 8.837], [-5.763, 6.261, 8.837], [-6.872, 8.711, 8.837], [-7.98, 11.161, 8.837], [-9.088, 13.611, 8.837], [-10.197, 16.061, 8.837], [0.0, 0.0, 8.837], [-1.108, 2.45, 8.837], [-2.217, 4.9, 8.837], [-3.325, 7.35, 8.837], [-4.433, 9.8, 8.837], [-12.635, 14.972, 8.837], [1.33, 3.539, 8.837], [0.222, 5.989, 8.837], [-6.207, 10.481, 7.025], [-7.315, 12.931, 7.025], [-8.423, 15.381, 7.025], [-1.552, 6.67, 7.025], [-2.66, 9.12, 7.025], [-3.768, 11.57, 7.025], [-8.645, 9.392, 7.025], [-9.753, 11.842, 7.025], [-10.862, 14.292, 7.025], [-11.97, 16.742, 7.025], [1.995, 5.308, 7.025], [-2.882, 3.131, 7.025], [-3.99, 5.581, 7.025], [-5.098, 8.031, 7.025], [-13.3, 13.203, 7.025], [0.665, 1.77, 7.025], [-0.443, 4.22, 7.025]]}}], "notes_on_the_results": {"notes": ["in the first cell, the contact's top atoms have rearranged, by up to 0.59 Å over the learned potential's relaxation and DFT's, while the slab's underside was held flat, so the barriers and the step in the vacuum level include any change that this makes in the contact", "in the first cell, the atoms of the sheet's two lowest planes lie from 1.44 to 2.53 Å over the contact's top plane, and the barriers are means over places that differ by up to 0.37 eV", "in the second cell, the contact's top atoms have rearranged, by up to 0.58 Å over the learned potential's relaxation and DFT's, while the slab's underside was held flat, so the barriers and the step in the vacuum level include any change that this makes in the contact", "in the second cell, the atoms of the sheet's two lowest planes lie from 1.44 to 2.53 Å over the contact's top plane, and the barriers are means over places that differ by up to 0.39 eV", "a bond in the sheet has changed by over 10%, so the barriers only say where the free sheet's edges would lie"]}, "run_times": ["starting structure from the learned potential PET-MAD, 2 runs (113 to 130 atoms): 175 to 189 s each on 16 vCPUs (AMD EPYC).", "r²SCAN+rVV10 relaxation in our DFT code, 2 runs (113 to 130 atoms): 1,408 to 1,929 s each on 60 vCPUs (Intel Xeon).", "r²SCAN+rVV10 single point in our DFT code, 2 runs (113 to 130 atoms): 144 to 469 s each on 60 vCPUs (AMD EPYC, Intel Xeon).", "r²SCAN+rVV10 single points on the whole and its two parts in our DFT code, 2 runs (113 to 130 atoms): 685 to 997 s each on 60 vCPUs (AMD EPYC, Intel Xeon)."]}